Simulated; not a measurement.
{"formula": "Zn4SeS3", "space_group": "P-43m", "property": "barrier to an ion's migration", "of": {"ion": "Zn", "charge": 2, "mechanism": "interstitial", "path": "the easiest"}, "method": {"name": "r²SCAN in a supercell, on paths from nudged elastic bands in the learned potential PET-MAD", "program": "The DFT code, with UPET 0.3.1 and ASE 3.30 for the paths", "known_error": "For insulators' own interstitials we have compared only four barriers with measurements, and plain r²SCAN was 0.2 to 0.4 eV too low for F in three fluorites, and 0.06 for Ag in AgBr."}, "notes": ["The barrier is the least energy, above the lowest form of one isolated interstitial, at which the hops that were found join into an endless path. The energy to make the interstitial, its binding to other defects, and zero-point motion are left out.", "The supercell has 64 atoms and repeats every 10.9 Å, with the crystal's lattice held. The interstitial is made by adding Zn²⁺, against a uniform background charge, so no polaron goes with it.", "The potential's own values and the hops' lengths come from structures that the learned potential PET-MAD relaxed and DFT didn't. The potential was trained on r²SCAN, and has no notion of charge.", "Within one search, any second potential only recalculates the energies, with no atom moved, and its figures aren't given here.", "Fixed settings of the search for hops, unless a run says otherwise: BFGS relaxes the defect's forms to 0.015 eV/Å or for 150 steps, whichever comes first. A band starts with 5 to 9 images between its ends, and has springs of 1 eV/Å² and the improved tangent. FIRE moves it to 0.3 eV/Å or for 25 steps, and then, with its top image climbing and looser limits for the others, to 0.04 eV/Å or for 80 steps. A band that passes a resting place is split there. A top image that hasn't settled is then moved on its own, by BFGS. A hop is given up if its ends relax to other places, if over 0.12 eV/Å is left on its top image, or if an atom jumps over 2.2 Å between images. In a larger cell BFGS relaxes each form and saddle to 0.01 eV/Å or for 110 steps, with a saddle kept from moving along its band. Any band still running 120 minutes into the search is stopped, and so is any relaxation at 180 minutes.", "Fixed settings of DFT's correction of a hop: it takes up to 10 quasi-Newton steps, which start from the potential's force constants and move no atom over 0.2 Å. They end once the next is predicted to change the energy by under 0.02 eV, or 0.06 after the last that is allowed, and that change is added. A saddle whose first forces reach 0.15 eV/Å (rms) is also tested by a step off it, if any step is left.", "The remaining notes are on the crystal's structure and ground state.", "The gap in r²SCAN is typically 20 to 30% too narrow, by our tests."], "caution": "Some of these results are doubtful; see the notes after them.", "structure": {"cell": {"a": 5.459}, "sites": [["Zn", "4e", 0.2563, 0.2563, 0.2563], ["Se", "1a", 0, 0, 0], ["S", "3c", 0, 0.5, 0.5]], "relaxed_in": "r²SCAN", "starting_structure": "an ordered model of a disordered alloy, made by putting other elements into a structure from the Materials Project or the Crystallography Open Database and relaxing it with the learned potential PET-OMat"}, "values": {"barrier_eV": 0.52, "path_crosses_the_crystal": "in all three directions", "hops_calculated_in_DFT": [{"between": "form A and form B", "length_Å": 2.36, "direction": "along ⟨111⟩", "saddle_above_the_lowest_form_eV": 0.52}, {"between": "form B and form B", "atoms_move_by_Å": [2.39, 2.37], "saddle_above_the_lowest_form_eV": 0.67}], "energy_above_the_lowest_form_eV": {"form A": 0.0, "form B": 0.49}, "neighbours_of_the_moving_ion": {"at_the_limiting_saddle": "2 S at 2.38 Å and 1 Se at 2.50 Å", "nearest_other_atom_there": "Zn at 2.54 Å", "nearest_S_there_had_they_not_moved": "2.40 Å"}, "by_the_learned_potential_alone": {"barrier_without_size_correction_eV": null, "energies_along_the_limiting_hop_without_size_correction_eV": [0.0, 0.17, 0.41, 0.53, 0.55, 0.46, 0.38], "limiting_hop_bows_by_Å": 0.0}}, "ground_state": {"method": "r²SCAN", "program": "dft", "energy_above_hull_meV_per_atom": 8, "magnetic_order": "none"}, "notes_on_the_results": {"notes": ["As the potential relaxes it in this supercell, without DFT, the interstitial can rest in several forms. Form A is at (0.25, 0.25, 0.75), with 3 S at 2.35 Å and 1 Se at 2.42 Å. Form B, which is 0.38 eV higher, is at (0.00, 0.00, 0.50), with 4 S at 2.71 to 2.74 Å, 2 Se at 2.73 Å and 4 Zn at 2.57 Å. Form C, which is 0.63 eV higher, is at (0.50, 0.50, 0.50), with 6 S at 2.74 to 2.83 Å and 4 Zn at 2.48 Å.", "For the interstitial, DFT's energy is that of a structure which the potential relaxed and DFT didn't, since DFT's forces on it were already small.", "The barrier isn't corrected for the strain between the defect and its periodic copies, which is often worth 0.1 eV. The potential's correction, from a cell of 256 atoms (18.9 Å), wasn't applied, since its energies, on structures that it relaxed and DFT didn't, shift there against each other by up to 0.39 eV, which is more than strain would explain, so the cell's size may matter more than usual.", "On the potential's interstitial and saddle, r²SCAN found forces of 0.11 eV/Å (rms). Relaxing the saddle in r²SCAN moved atoms by up to 0.20 Å. That took 1 step for the saddle.", "The potential's own barrier has no value, since the interstitial's forms shift against each other by 0.22 eV between supercells of 64 and 256 atoms. Taken as they stand, its energies give 0.55 eV in this supercell.", "The search follows a limited number of forms and hops, and can miss a lower path. Of 4 candidate hops, 3 were followed to a saddle."]}, "run_times": {"this_property": ["The learned potential PET-MAD, relaxations and nudged elastic bands for an interstitial's hops (65 atoms, at least 3 paths, minima and saddles relaxed again with 257 atoms): 70 s on 16 vCPUs (Intel Xeon).", "The learned potential PET-MAD, finite-difference Hessian to precondition DFT's steps, 4 runs (65 atoms): 38 to 60 s each on 4 vCPUs, summing to 3.4 min.", "r²SCAN single point, 8 runs (65 atoms, 1 k-point, charged cell): 22 to 45 s each on 4 vCPUs, summing to 4.2 min.", "Together these used 49 vCPU-minutes."]}}